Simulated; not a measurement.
{"fragment": "cyclo[CH(SiCl3)CHCHCHCH]", "formula": "SiC5H5Cl3", "face": "NiSi(111)", "about": "Part of a network of reactions for the thermal atomic layer deposition of NiSi on itself. The slab was cut from the crystal at rev-vdW-DF2's lattice (a = 5.156, b = 3.364, c = 5.600 Å), and is 8.2 Å thick, with its lowest 57% of atoms held and Ni and Si outermost. In rev-vdW-DF2 it had the lowest surface energy, by only 1 to 3%, of 39 endings of 9 low-index faces that aren't polar, each in its smallest cell, at chemical potentials midway between those of the film's equilibria with its two neighbouring solids. In rev-vdW-DF2's tests of this slab with Cl, CO and an adatom, a finer k-mesh than the energies' moved an energy of adsorption by up to 0.01 eV (0.8%), a wider cell (where the site was the same) by 0.009 eV (0.7%), and more held layers by 0.03 eV (2.3%), where the percentages are of those energies' mean size.", "method": "Plane-wave PAW DFT. rev-vdW-DF2 made the structures and vibrations, from starts that learned potentials proposed, and r²SCAN+rVV10, optB88-vdW and RPBE are single points on those structures. optB88-vdW is close kin to rev-vdW-DF2, so their agreement shows little, and RPBE has no dispersion, so it binds large fragments too weakly. A star marks what is adsorbed. Each fragment is alone in its cell on a clean face, where a film that grows is crowded and rough. Energies are electronic, with no zero-point energy unless they say so. The slab is Ni42Si48, with its lowest 51 atoms held, in a cell of 1.16 nm² by 27.5 Å, with a dipole correction. Its k-mesh is 2×2 shifted for structures and 3×3 shifted for energies, which are extrapolated from a Gaussian smearing of 0.2 eV. Each energy had a search for lower electronic states. rev-vdW-DF2's also tested for a magnet, and the other methods have spin only where it found one. Free molecules and solids were relaxed in rev-vdW-DF2 too, in cells and meshes of their own, and each method has one cutoff for them and the slab. Atoms count as bonded within 1.22 times the sum of their covalent radii plus 0.1 Å, and hollows of different stacking aren't told apart. Wavenumbers are with the slab held still, so by the reduced mass the stretch of a bond to one of its atoms is too low, by up to about half where that atom is much the lighter.", "search": "The learned potential PET-MAD relaxed 112 starts, which were made by bringing the free molecule down onto the face, so a form that lies behind a barrier isn't among them. It then tried 96 changes to the lowest. Another learned potential relaxed 144 more starts. DFT relaxed 5 of the proposed structures.", "known_errors": ["Against 9 binding energies of H, O and small molecules on Ru, Rh and Ir, derived from measurements, the mean absolute error was 0.33 eV (29% of the mean size) in rev-vdW-DF2, 0.49 (43%) in r²SCAN+rVV10, 0.33 (29%) in optB88-vdW and 0.29 (25%) in RPBE. In rev-vdW-DF2, all of them were too strong. RPBE's error is mostly that of NH₃ and two alkanes, which it binds too weakly or not at all. In rev-vdW-DF2, 7 differences between them of over 0.2 eV (0.61 on average) were 25% off, and 100% had the right sign. So rev-vdW-DF2 missed our pass mark (0.2 eV and 25%, with differences under 50% off and 85% right in sign). Trends between faces are barely tested. No measured case had a halogen, a precursor or a large ligand, or was on Mo or a compound.", "A random 75 early fragments were searched again, about three times as hard and from another seed. In rev-vdW-DF2 that found a state over 0.1 eV lower (3% of a mean formation energy) in 6 of them, by at most 0.8 eV. The larger ones among them had had about 50 to 65 starts on PET-MAD, where later ones have 112."], "adsorption_energy_eV": {"reaction": "cyclo[CH(SiCl3)CHCHCHCH](g) → cyclo[CH(SiCl3)CHCHCHCH]*", "rev-vdW-DF2": -1.94, "r²SCAN+rVV10": -2.27, "optB88-vdW": -1.9, "RPBE": -0.55, "range": "1.72 eV, 103% of their mean size (0.37 eV without RPBE)", "signs": "agree"}, "formation_energy_eV": {"reaction": "3 HCl(g) + SiH4(g) + 5 CH4(g) → cyclo[CH(SiCl3)CHCHCHCH]* + 11 H2(g)", "rev-vdW-DF2": 1.5, "r²SCAN+rVV10": 1.81, "optB88-vdW": 1.42, "RPBE": 3.96, "range": "2.54 eV, 117% of their mean size (0.39 eV without RPBE)", "signs": "agree"}, "desorption": {"about": "Whole, by detailed balance with an ideal gas, assuming that every collision sticks with no barrier, on 15 sites a nm². It may react sooner. The adsorbate's atoms vibrate harmonically on a rigid slab, with imaginary modes and those under 50 cm⁻¹ raised to that, which understates the entropy of what is loosely bound.", "°C": [200, 300, 400], "rev-vdW-DF2_zero_point_change_on_adsorbing_eV": 0.01, "free_energy_of_adsorption_at_10_Pa_eV": {"rev-vdW-DF2": [-0.4, -0.08, 0.24], "r²SCAN+rVV10": [-0.73, -0.41, -0.09], "optB88-vdW": [-0.36, -0.04, 0.27]}, "log10_rate_constant_per_s": {"rev-vdW-DF2": [-0.5, 3.0, 5.4], "r²SCAN+rVV10": [-4.0, 0.1, 3.0], "optB88-vdW": [-0.1, 3.3, 5.7], "range": [3.9, 3.2, 2.7]}, "unbound_at_this_structure_or_too_weakly_bound_for_a_rate_in": ["RPBE"]}, "in_rev-vdW-DF2": {"bonded": "C to 1 Si (×3); C to 1 Ni", "bonds_to_the_slab_Å": {"C7–Si(s)": [1.91], "C9–Ni(s)": [2.15], "C11–Si(s)": [1.91], "C13–Si(s)": [1.95]}, "own_bonds_Å": {"Cl1–Si2": 2.06, "Si2–Cl3": 2.06, "Si2–Cl4": 2.06, "Si2–C5": 1.87, "C5–C7": 1.54, "C7–C9": 1.53, "C9–C11": 1.53, "C5–C13": 1.54, "C11–C13": 1.54}, "bader_charge_e": -1.88, "bader_charges_e": {"Cl1": -0.73, "Si2": 2.79, "Cl3": -0.73, "Cl4": -0.73, "C5": -0.67, "C7": -0.61, "C9": -0.18, "C11": -0.61, "C13": -0.57}, "work_function_eV": {"clean": 4.92, "with_it": 4.98}, "d_band_centre_of_the_bonded_atoms_when_clean_eV": -2.02, "largest_move_of_a_slab_atom_Å": 0.31, "wavenumbers_cm-1": "18 22 30 91 97 100 159 171 186 237 269 271 386 443 519 558 571 601 620 695 724 764 775 856 883 909 949 993 1004 1008 1078 1127 1156 1178 1194 1211 1243 2862 2957 2969 2971 3023", "poses_and_their_eV_above_it_on_the_structures_mesh": [["C to 1 Si (×3); C to 1 Ni", 0.0], ["C to 1 Si (×2); C to 1 Ni (×2)", 0.01], ["C to 1 Ni; C to 1 Si (×3)", 0.01], ["C to 1 Ni; C to 1 Si (×3)", 0.05], ["C to 1 Si (×2)", 0.15]], "structure_Å": "Cl1 0.00 0.00 4.85; Si2 -1.23 -1.48 4.13; Cl3 -0.73 -3.25 5.05; Cl4 -3.17 -1.02 4.61; C5 -1.05 -1.59 2.28; H6 -1.33 -0.58 1.92; C7 0.37 -1.99 1.82; H8 1.19 -1.60 2.44; C9 0.38 -3.50 1.65; H10 1.02 -4.09 2.32; C11 -1.08 -3.95 1.55; H12 -1.35 -4.75 2.26; C13 -1.94 -2.69 1.64; H14 -2.89 -2.85 2.19; Si(s) 0.72 -1.60 -0.01; Ni(s) 1.39 -3.89 -0.21; Si(s) -0.78 -4.58 -0.23; Si(s) -2.51 -2.25 -0.17"}, "run_times": ["a search for a fragment's poses with the learned potential PET-MAD (104 atoms): 1,331 s on 16 vCPUs (AMD EPYC).", "relaxations with a learned potential, and not DFT (104 atoms): 39 s on one shared H100.", "rev-vdW-DF2 relaxation of a slab, 6 runs (90 to 104 atoms): 40 to 244 s each on 16 vCPUs (AMD EPYC).", "rev-vdW-DF2 single point on a slab, with a search for lower electronic states, 4 runs (90 to 104 atoms): 25 to 456 s each on 16 vCPUs (AMD EPYC).", "r²SCAN+rVV10 single point on a slab, with a search for lower electronic states, 2 runs (90 to 104 atoms): 171 to 249 s each on 16 vCPUs (AMD EPYC).", "optB88-vdW single point on a slab, with a search for lower electronic states, 2 runs (90 to 104 atoms): 38 to 76 s each on 16 vCPUs (AMD EPYC).", "RPBE single point on a slab, with a search for lower electronic states, 2 runs (90 to 104 atoms): 40 to 57 s each on 16 vCPUs (AMD EPYC).", "rev-vdW-DF2 force constants of an adsorbate by finite differences in the DFT code, 3 runs (104 atoms): 511 to 761 s each on 16 vCPUs (AMD EPYC)."]}